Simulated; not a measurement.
{"formula": "YBi2FeO6", "space_group": "R3", "property": "phonon spectrum", "method": {"name": "harmonic phonons by finite displacements in r²SCAN+U", "program": "The DFT code for the forces and phonopy 4.13 for the interpolation, with our own scripts for the force constants and sums", "known_error": "In our tests of r²SCAN on magnetic insulators, mostly with a U, the highest optical frequency at Γ, without any longitudinal shift, was typically 1% from the measured one and at worst 35% (17 crystals), and the entropy, which lacks the spins' part, up to 22% too low (4)."}, "notes": ["The force constants are from frozen waves at 8 distinct wavevectors, on a superlattice that is at least 11 Å across.", "Its magnetic state has less symmetry than its space group, as has any distortion that comes with it, which can split modes, and where it makes two kinds of one named point, the softer is listed.", "The LO–TO splitting is from Born charges and ε∞ found by perturbation theory with PBEsol+U, on the crystal as relaxed in PBEsol+U, with a U of 3.5 eV on Fe, so the longitudinal modes and the highest frequency are less sure than the rest.", "The sums over the modes are given whether or not the crystal survives to each temperature, and leave out anharmonicity, thermal expansion and the spins' part.", "An instability between the calculated wavevectors could be missed, as could a weak one to a uniform strain.", "The Debye temperature is that of a Debye spectrum with the same mean frequency, and can lie far from the usual one, which rests on the sound waves.", "The dispersion's lines are in the reciprocal axes of the conventional cell, and run from Γ up to the wave that doubles the primitive cell. A point with * is interpolated, which is least sure for the lowest branches, and can make a real mode imaginary. At ζ = 0 the longitudinal modes have their shift for that direction. The moments make some equivalent directions unlike. Each line is only one of those, and its indices don't say which.", "Wavevectors q are in the reciprocal axes of the conventional cell.", "The vibrations are calculated without spin–orbit coupling, which can shift them with such heavy atoms.", "The remaining notes are on the crystal's structure and ground state.", "In our tests on oxides, the gap in r²SCAN with a U missed measured ones by 0.5 eV on average, and was about as often too wide as too narrow.", "r²SCAN+U can choose the wrong magnetic order, or give one to a crystal that really has none."], "structure": {"cell": {"a": 5.824, "c": 14.546}, "sites": [["Y", "3a", 0, 0, 0], ["Bi", "3a", 0, 0, 0.218], ["Bi", "3a", 0, 0, 0.716], ["Fe", "3a", 0, 0, 0.5039], ["O", "9b", 0.0119, 0.4272, 0.7778], ["O", "9b", 0.05, 0.763, 0.6053]], "relaxed_in": "r²SCAN+U (U = 2.5 eV on Fe)", "starting_structure": "a calculated one from the Alexandria database"}, "values": {"has_imaginary_modes": false, "highest_frequency_cm-1": 635, "optical_frequencies_at_gamma_cm-1": [75, 75, 107, 138, 138, 151, 217, 219, 219, 244, 250, 250, 269, 271, 271, 306, 319, 319, 368, 368, 434, 434, 470, 476, 476, 511, 635], "frequencies_at_zone_boundary_cm-1": {"q = (1/2, 0, 1/2)": [36, 52, 70, 73, 80, 85, 148, 168, 173, 184, 209, 220, 223, 238, 253, 260, 289, 291, 325, 330, 363, 370, 410, 420, 440, 482, 497, 517, 601, 609], "q = (0, 1/2, 1)": [40, 57, 68, 73, 83, 110, 122, 149, 155, 168, 201, 220, 224, 234, 240, 267, 270, 294, 325, 340, 358, 381, 425, 445, 458, 468, 495, 512, 570, 612], "q = (0, 0, 3/2)": [47, 47, 67, 67, 75, 97, 174, 174, 196, 204, 204, 213, 218, 226, 226, 262, 264, 264, 348, 348, 372, 372, 426, 427, 471, 477, 477, 512, 593, 608]}, "dispersion_cm-1": {"(ζ, 0, 0)": {"ζ = 0": [0, 0, 0, 75, 83, 107, 138, 151, 160, 217, 219, 232, 244, 250, 259, 269, 271, 306, 317, 319, 353, 368, 409, 434, 456, 470, 476, 511, 563, 635], "ζ = 3/4*": [38, 60, 69, 72, 82, 93, 143, 175, 187, 192, 207, 213, 218, 233, 241, 265, 274, 288, 318, 347, 356, 373, 420, 438, 450, 477, 494, 516, 579, 615], "ζ = 3/2": [40, 57, 68, 73, 83, 110, 122, 149, 155, 168, 201, 220, 224, 234, 240, 267, 270, 294, 325, 340, 358, 381, 425, 445, 458, 468, 495, 512, 570, 612]}, "(ζ, ζ, 0)": {"ζ = 0": [0, 0, 0, 75, 83, 107, 138, 151, 160, 217, 219, 232, 244, 250, 259, 269, 271, 306, 317, 319, 353, 368, 409, 434, 456, 470, 476, 511, 563, 635], "ζ = 1/3*": [50, 60, 63, 76, 82, 88, 145, 158, 172, 187, 199, 207, 226, 243, 256, 261, 284, 293, 325, 340, 354, 372, 410, 419, 451, 470, 507, 516, 592, 607], "ζ = 1/2": [40, 57, 68, 73, 83, 110, 122, 149, 155, 168, 201, 220, 224, 234, 240, 267, 270, 294, 325, 340, 358, 381, 425, 445, 458, 468, 495, 512, 570, 612]}, "(0, 0, ζ)": {"ζ = 0": [0, 0, 0, 75, 75, 107, 138, 138, 168, 219, 219, 240, 246, 250, 250, 271, 271, 272, 319, 319, 368, 368, 434, 434, 451, 476, 476, 501, 541, 635], "ζ = 3/4*": [29, 32, 64, 74, 75, 101, 142, 159, 174, 206, 218, 229, 231, 233, 243, 268, 269, 277, 317, 341, 361, 380, 427, 436, 461, 474, 480, 506, 561, 628], "ζ = 3/2": [47, 47, 67, 67, 75, 97, 174, 174, 196, 204, 204, 213, 218, 226, 226, 262, 264, 264, 348, 348, 372, 372, 426, 427, 471, 477, 477, 512, 593, 608]}}, "density_of_states": {"bin_width_cm-1": 40, "percent_of_modes": [2, 13, 6, 5, 8, 12, 10, 6, 9, 3, 6, 7, 7, 0, 3, 3]}, "mean_frequency_cm-1": 280, "mean_frequency_by_element_cm-1": {"Y": 198, "Bi": 97, "Fe": 235, "O": 363}, "debye_temperature_of_the_mean_frequency_K": 538, "widest_gap_cm-1": 25, "branch_groups": [{"branches": 6, "range_cm-1": [0, 110], "kinetic_energy_percent": {"Bi": 82}}, {"branches": 16, "range_cm-1": [122, 381], "kinetic_energy_percent": {"O": 62, "Fe": 16, "Y": 15}}, {"branches": 6, "range_cm-1": [406, 519], "kinetic_energy_percent": {"O": 95}}, {"branches": 2, "range_cm-1": [541, 635], "kinetic_energy_percent": {"O": 96}}], "zero_point_energy_meV_per_atom": 52.1, "vibrational_free_energy_meV_per_atom": {"50 K": 52, "100 K": 49, "200 K": 36, "298 K": 14, "600 K": -92, "1000 K": -290}, "vibrational_entropy_J_per_K_mol_atoms": {"50 K": 2.9, "100 K": 7.8, "200 K": 17.5, "298 K": 25.2, "600 K": 41.0, "1000 K": 53.3}, "isochoric_heat_capacity_J_per_K_mol_atoms": {"50 K": 4.7, "100 K": 10.2, "200 K": 17.6, "298 K": 20.9, "600 K": 23.8, "1000 K": 24.5}, "isochoric_specific_heat_at_298_K_J_per_g_K": 0.317, "mean_on_site_force_constant_N_per_m": {"Y": 254, "Bi": 178, "Fe": 210, "O": 142}, "rms_displacement_along_one_axis_at_298_K_Å": {"Y": 0.084, "Bi": 0.094, "Fe": 0.08, "O": 0.101}, "rms_displacement_along_one_axis_at_0_K_Å": {"Y": 0.036, "Bi": 0.034, "Fe": 0.04, "O": 0.061}, "rms_displacement_by_axis_at_298_K_Å": {"Y": {"c": 0.085, "perpendicular to c": 0.083}, "Bi": {"c": 0.09, "perpendicular to c": 0.096}, "Fe": {"c": 0.088, "perpendicular to c": 0.076}, "O": {"c": 0.102, "perpendicular to c": 0.1}}}, "ground_state": {"method": "r²SCAN+U", "program": "dft", "energy_above_hull_meV_per_atom": 87, "magnetic_order": "antiferromagnetic"}, "notes_on_the_results": {"notes": ["The optical frequencies at Γ are without the shift of the longitudinal modes, which takes none above the highest.", "The zone's boundary is listed only where a wave doubles the cell. The softest mode there has 68% of its kinetic energy on Bi, 16% on O and 11% on Y. O moves furthest.", "The forces are those of its calculated antiferromagnetic order at 0 K."]}, "run_times": {"this_property": ["r²SCAN+U single point, 280 runs (spin-polarised): from 19 s (20 atoms, 96 k-points) to 2.1 min (40 atoms, 48 k-points) on 16 vCPUs, summing to 4.5 h.", "PBEsol+U single point (20 atoms, 32 k-points, spin-polarised): 18 s on 4 vCPUs (AMD EPYC).", "PBEsol+U single point (20 atoms, 168 k-points, spin-polarised): 52 s on 16 vCPUs (AMD EPYC).", "PBEsol+U relaxation (20 atoms, 32 k-points, spin-polarised, 7 steps): 23 s on 16 vCPUs (AMD EPYC).", "PBEsol+U single point with band energies, 2 runs (20 atoms, 168 k-points, spin-polarised): 45 s (bands at 37 k-points) and 62 s (bands at 145 k-points) on 16 vCPUs (AMD EPYC).", "PBEsol+U DFPT permittivity and Born charges with their ground state (20 atoms, 60 k-points, further k-points of its own for the field's response, spin-polarised): 1.8 min on 16 vCPUs (AMD EPYC).", "phonopy, phonon spectrum and thermal properties from given force constants (10 atoms): 5 s on 4 vCPUs (AMD EPYC).", "phonopy, phonon density of states from given force constants (10 atoms): 4 s on 4 vCPUs (AMD EPYC).", "phonopy, phonon dispersion from given force constants (10 atoms): 1 s on 4 vCPUs (AMD EPYC).", "Together these used 73 vCPU-hours."]}}